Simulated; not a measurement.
{"formula": "Ca4Al6CrO16", "space_group": "I-4", "property": "infrared spectrum", "method": {"name": "r²SCAN, from the harmonic vibrations at Γ and the Born charges", "program": "dft", "known_error": "In our tests of r²SCAN on 200 measured infrared and Raman lines of 41 crystals, half of the frequencies were within 1.6% and nine in ten within 7%, soft ones worst, but no intensity was compared with a measurement."}, "notes": ["By symmetry, the optical modes are 18A, seen in Raman spectra alone; and 20B + 20E, seen in both Raman and infrared spectra.", "Only a few kinds of bond are examined in naming a mode's motion, so it may also stretch others.", "The lines are at their harmonic, transverse frequencies. Stability away from Γ wasn't calculated. Intensities are areas, averaged over directions and for a mole of the formula as it's written. A relative one has the largest as 100, and is null where symmetry forbids the line. Brackets give the direction of the field that is absorbed. Only the main shares of the kinetic energy are given.", "The remaining notes are on the crystal's structure and ground state.", "In a chromate or an alkali metal's vanadate, the gap in r²SCAN can be too wide, as four were by 15 to 23% in our tests."], "values": {"infrared_active_lines": 40, "strongest_line_cm-1": 850, "its_intensity_km_per_mol": 3273, "total_intensity_km_per_mol": 16385, "highest_polar_longitudinal_frequency_cm-1": 986, "lines": [{"frequency_cm-1": 34, "symmetry": "E (⊥ c)", "relative_intensity": 0, "raman_active": true, "kinetic_energy": "O 68%, Ca 22%"}, {"frequency_cm-1": 69, "symmetry": "E (⊥ c)", "relative_intensity": 1, "raman_active": true, "kinetic_energy": "O 71%"}, {"frequency_cm-1": 76, "symmetry": "A", "relative_intensity": null, "raman_active": true, "kinetic_energy": "O 54%, Ca 46%"}, {"frequency_cm-1": 90, "symmetry": "E (⊥ c)", "relative_intensity": 0, "raman_active": true, "kinetic_energy": "O 49%, Ca 28%"}, {"frequency_cm-1": 91, "symmetry": "B (∥ c)", "relative_intensity": 4, "raman_active": true, "kinetic_energy": "O 55%, Ca 28%"}, {"frequency_cm-1": 110, "symmetry": "A", "relative_intensity": null, "raman_active": true, "kinetic_energy": "O 56%, Ca 26%, Al 18%"}, {"frequency_cm-1": 113, "symmetry": "B (∥ c)", "relative_intensity": 0, "raman_active": true, "kinetic_energy": "O 59%, Cr 16%, Al 16%"}, {"frequency_cm-1": 146, "symmetry": "E (⊥ c)", "relative_intensity": 7, "raman_active": true, "kinetic_energy": "O 62%, Ca 26%"}, {"frequency_cm-1": 164, "symmetry": "B (∥ c)", "relative_intensity": 4, "raman_active": true, "kinetic_energy": "Ca 75%, O 19%"}, {"frequency_cm-1": 180, "symmetry": "A", "relative_intensity": null, "raman_active": true, "kinetic_energy": "Ca 73%, O 22%"}, {"frequency_cm-1": 183, "symmetry": "A", "relative_intensity": null, "raman_active": true, "kinetic_energy": "O 75%, Ca 23%"}, {"frequency_cm-1": 183, "symmetry": "B (∥ c)", "relative_intensity": 0, "raman_active": true, "kinetic_energy": "Al 75%, O 25%"}, {"frequency_cm-1": 185, "symmetry": "E (⊥ c)", "relative_intensity": 3, "raman_active": true, "kinetic_energy": "O 47%, Ca 39%"}, {"frequency_cm-1": 208, "symmetry": "E (⊥ c)", "relative_intensity": 3, "raman_active": true, "kinetic_energy": "O 45%, Ca 40%"}, {"frequency_cm-1": 208, "symmetry": "B (∥ c)", "relative_intensity": 0, "raman_active": true, "kinetic_energy": "Ca 90%"}, {"frequency_cm-1": 214, "symmetry": "A", "relative_intensity": null, "raman_active": true, "kinetic_energy": "O 59%, Ca 34%"}, {"frequency_cm-1": 233, "symmetry": "A", "relative_intensity": null, "raman_active": true, "kinetic_energy": "O 52%, Ca 44%"}, {"frequency_cm-1": 236, "symmetry": "B (∥ c)", "relative_intensity": 11, "raman_active": true, "kinetic_energy": "Ca 49%, O 37%"}, {"frequency_cm-1": 245, "symmetry": "E (⊥ c)", "relative_intensity": 23, "raman_active": true, "kinetic_energy": "O 43%, Ca 43%"}, {"frequency_cm-1": 277, "symmetry": "B (∥ c)", "relative_intensity": 0, "raman_active": true, "kinetic_energy": "O 85%"}, {"frequency_cm-1": 283, "symmetry": "A", "relative_intensity": null, "raman_active": true, "kinetic_energy": "O 59%, Al 24%, Ca 17%"}, {"frequency_cm-1": 287, "symmetry": "E (⊥ c)", "relative_intensity": 0, "raman_active": true, "kinetic_energy": "O 43%, Ca 32%, Al 25%"}, {"frequency_cm-1": 303, "symmetry": "E (⊥ c)", "relative_intensity": 0, "raman_active": true, "kinetic_energy": "O 85%"}, {"frequency_cm-1": 307, "symmetry": "A", "relative_intensity": null, "raman_active": true, "kinetic_energy": "O 69%, Ca 16%"}, {"frequency_cm-1": 327, "symmetry": "B (∥ c)", "relative_intensity": 0, "raman_active": true, "kinetic_energy": "O 96%"}, {"frequency_cm-1": 346, "symmetry": "A", "relative_intensity": null, "raman_active": true, "kinetic_energy": "O 96%"}, {"frequency_cm-1": 380, "symmetry": "B (∥ c)", "relative_intensity": 0, "raman_active": true, "kinetic_energy": "O 88%"}, {"frequency_cm-1": 389, "symmetry": "E (⊥ c)", "relative_intensity": 52, "raman_active": true, "kinetic_energy": "O 56%, Al 40%"}, {"frequency_cm-1": 390, "symmetry": "B (∥ c)", "relative_intensity": 25, "raman_active": true, "kinetic_energy": "O 60%, Al 36%"}, {"frequency_cm-1": 393, "symmetry": "A", "relative_intensity": null, "raman_active": true, "kinetic_energy": "O 61%, Al 28%"}, {"frequency_cm-1": 397, "symmetry": "E (⊥ c)", "relative_intensity": 7, "raman_active": true, "kinetic_energy": "O 50%, Al 39%"}, {"frequency_cm-1": 400, "symmetry": "B (∥ c)", "relative_intensity": 3, "raman_active": true, "kinetic_energy": "O 76%"}, {"frequency_cm-1": 414, "symmetry": "E (⊥ c)", "relative_intensity": 2, "raman_active": true, "kinetic_energy": "O 74%"}, {"frequency_cm-1": 415, "symmetry": "B (∥ c)", "relative_intensity": 5, "raman_active": true, "kinetic_energy": "O 77%, Al 18%"}, {"frequency_cm-1": 424, "symmetry": "E (⊥ c)", "relative_intensity": 9, "raman_active": true, "kinetic_energy": "O 72%"}, {"frequency_cm-1": 447, "symmetry": "A", "relative_intensity": null, "raman_active": true, "kinetic_energy": "O 87%"}, {"frequency_cm-1": 458, "symmetry": "A", "relative_intensity": null, "raman_active": true, "kinetic_energy": "O 87%"}, {"frequency_cm-1": 462, "symmetry": "B (∥ c)", "relative_intensity": 0, "raman_active": true, "kinetic_energy": "O 82%"}, {"frequency_cm-1": 499, "symmetry": "A", "relative_intensity": null, "raman_active": true, "kinetic_energy": "Al 71%, O 28%"}, {"frequency_cm-1": 510, "symmetry": "B (∥ c)", "relative_intensity": 0, "raman_active": true, "kinetic_energy": "Al 65%, O 35%"}, {"frequency_cm-1": 521, "symmetry": "E (⊥ c)", "relative_intensity": 0, "raman_active": true, "kinetic_energy": "Al 53%, O 47%"}, {"frequency_cm-1": 532, "symmetry": "A", "relative_intensity": null, "raman_active": true, "kinetic_energy": "O 53%, Al 47%"}, {"frequency_cm-1": 629, "symmetry": "E (⊥ c)", "relative_intensity": 30, "raman_active": true, "kinetic_energy": "Al 74%, O 25%", "motion": "stretches Al–O"}, {"frequency_cm-1": 635, "symmetry": "B (∥ c)", "relative_intensity": 13, "raman_active": true, "kinetic_energy": "Al 75%, O 25%", "motion": "stretches Al–O"}, {"frequency_cm-1": 681, "symmetry": "B (∥ c)", "relative_intensity": 7, "raman_active": true, "kinetic_energy": "Al 72%, O 28%", "motion": "stretches Al–O"}, {"frequency_cm-1": 685, "symmetry": "E (⊥ c)", "relative_intensity": 13, "raman_active": true, "kinetic_energy": "Al 72%, O 27%", "motion": "stretches Al–O"}, {"frequency_cm-1": 816, "symmetry": "B (∥ c)", "relative_intensity": 12, "raman_active": true, "kinetic_energy": "O 74%, Al 26%", "motion": "stretches Al–O"}, {"frequency_cm-1": 850, "symmetry": "E (⊥ c)", "relative_intensity": 100, "raman_active": true, "kinetic_energy": "O 74%, Al 26%", "motion": "stretches Al–O"}, {"frequency_cm-1": 862, "symmetry": "B (∥ c)", "relative_intensity": 45, "raman_active": true, "kinetic_energy": "O 79%, Al 21%", "motion": "stretches Al–O"}, {"frequency_cm-1": 883, "symmetry": "A", "relative_intensity": null, "raman_active": true, "kinetic_energy": "O 78%, Al 22%", "motion": "stretches Al–O"}, {"frequency_cm-1": 888, "symmetry": "E (⊥ c)", "relative_intensity": 29, "raman_active": true, "kinetic_energy": "O 75%, Al 25%", "motion": "stretches Al–O"}, {"frequency_cm-1": 901, "symmetry": "A", "relative_intensity": null, "raman_active": true, "kinetic_energy": "O 81%, Al 19%", "motion": "stretches Al–O"}, {"frequency_cm-1": 923, "symmetry": "A", "relative_intensity": null, "raman_active": true, "kinetic_energy": "O 100%", "motion": "stretches Cr–O"}, {"frequency_cm-1": 924, "symmetry": "B (∥ c)", "relative_intensity": 36, "raman_active": true, "kinetic_energy": "O 72%, Cr 24%", "motion": "stretches Cr–O"}, {"frequency_cm-1": 930, "symmetry": "B (∥ c)", "relative_intensity": 0, "raman_active": true, "kinetic_energy": "O 80%", "motion": "stretches Al–O"}, {"frequency_cm-1": 934, "symmetry": "E (⊥ c)", "relative_intensity": 48, "raman_active": true, "kinetic_energy": "O 67%, Cr 32%", "motion": "stretches Cr–O"}, {"frequency_cm-1": 956, "symmetry": "A", "relative_intensity": null, "raman_active": true, "kinetic_energy": "O 84%, Al 16%", "motion": "stretches Al–O"}, {"frequency_cm-1": 957, "symmetry": "E (⊥ c)", "relative_intensity": 0, "raman_active": true, "kinetic_energy": "O 77%, Al 21%", "motion": "stretches Al–O"}]}, "structure": {"cell": {"a": 9.233, "c": 9.385}, "sites": [["Ca", "8g", 0.2078, 0.2608, 0.0246], ["Al", "2a", 0, 0, 0], ["Al", "2b", 0, 0, 0.5], ["Al", "8g", 0.0142, 0.2482, 0.7449], ["Cr", "2c", 0, 0.5, 0.25], ["O", "8g", -0.0135, 0.6446, 0.1493], ["O", "8g", 0.0229, 0.8419, 0.9042], ["O", "8g", 0.0692, 0.1484, 0.5963], ["O", "8g", 0.1481, 0.6647, 0.7039]], "relaxed_in": "r²SCAN", "starting_structure": "a calculated one from the Materials Project"}, "ground_state": {"method": "r²SCAN", "program": "dft", "energy_above_hull_meV_per_atom": 22, "magnetic_order": "none"}, "notes_on_the_results": {"notes": ["The Born charges, as means over directions and each element's atoms, are 2.41 for Ca, 2.50 for Al, 2.99 for Cr and −1.73 for O. A line's dipole needn't follow from the mean Born charges, since their principal values run from −2.97 to −0.50 for O."]}, "run_times": {"this_property": ["r²SCAN DFPT Γ-point phonons, permittivity and Born charges with their ground state (27 atoms, 3×3×3 k-mesh, further k-points of its own for the field's response): 52 s on 16 vCPUs (AMD EPYC)."]}}